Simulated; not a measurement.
{"formula": "ZnCoF5", "space_group": "C2/c", "property": "dielectric response", "method": {"name": "r²SCAN+U (U = 2.3 eV on Co) finite displacements for the vibrations and the Born charges, by forces and Berry phases, and HSE06 perturbation theory for the electronic permittivity, at 0 K, in its magnetic order", "program": "dft", "known_error": "In our tests of this method on magnetic insulators in which HSE06 gave a value, most of them with a U, the electronic permittivity was typically 5% from the measured one (12 crystals, whose mean errors reached 10%), and the static one typically 7% (15, many measured at room temperature, whose mean errors reached 21%)."}, "notes": ["Perturbation theory here doesn't take r²SCAN with spin, so the electronic permittivity is HSE06's, on the same structure.", "The indices and the reflectance, at normal incidence, hold well below the gap and above the vibrations, and the polarisability is by Clausius and Mossotti's relation. A single permittivity is a mean over directions, and the single index and the reflectance follow from the mean electronic permittivity. The principal indices are listed lowest first, and the birefringence is their spread.", "Tensors have x along a and y in the plane of a and b, and a Born tensor is that of the atom at its site's listed position, with a row for each direction of the field. An element's sites are numbered in the structure's order.", "The listed frequencies are harmonic, at Γ and transverse, with each degenerate set given once. Stability away from Γ wasn't calculated.", "The remaining notes are on the crystal's structure and ground state.", "In our tests on five chlorides and bromides, the gap in r²SCAN with a U was up to 1.5 eV too narrow. We have tested no fluoride, whose gap may be several eV too narrow.", "r²SCAN+U can choose the wrong magnetic order, or give one to a crystal that really has none."], "structure": {"cell": {"a": 8.427, "b": 6.114, "c": 7.343, "beta": 116.22}, "sites": [["Zn", "4e", 0, 0.4689, 0.25], ["Co", "4a", 0, 0, 0], ["F", "4e", 0, 0.1224, 0.25], ["F", "8f", 0.0297, 0.3057, 0.9587], ["F", "8f", 0.2399, 0.0445, 0.6351]], "relaxed_in": "r²SCAN+U (U = 2.3 eV on Co)", "starting_structure": "a calculated one from the Materials Project"}, "values": {"static_permittivity": 11.9, "electronic_permittivity": 2.58, "ionic_permittivity": 9.32, "refractive_index": 1.61, "principal_refractive_indices": [1.546, 1.596, 1.673], "birefringence": 0.127, "reflectance_below_the_gap": 0.054, "electronic_polarisability_Å3_per_formula_unit": 6.98, "static_permittivity_tensor": [[12.0, 0, -5.9], [0, 9.02, 0], [-5.9, 0, 14.7]], "electronic_permittivity_tensor": [[2.71, 0, 0.17], [0, 2.55, 0], [0.17, 0, 2.48]], "born_charges_e": [{"site": "Zn", "mean": 2.59, "tensor": [[2.74, 0, 0.13], [0, 2.62, 0], [0.24, 0, 2.4]]}, {"site": "Co", "mean": 3.37, "tensor": [[3.61, -0.25, 0.36], [-0.03, 3.27, 0.16], [0.29, 0.13, 3.23]]}, {"site": "F1", "mean": -1.19, "tensor": [[-0.84, 0, 0.53], [0, -1.09, 0], [0.51, 0, -1.63]]}, {"site": "F2", "mean": -1.19, "tensor": [[-0.79, -0.25, 0.17], [-0.14, -1.74, 0.21], [0.17, 0.29, -1.03]]}, {"site": "F3", "mean": -1.19, "tensor": [[-1.96, -0.16, -0.68], [-0.05, -0.66, -0.03], [-0.68, -0.07, -0.97]]}], "infrared_active_frequencies_cm-1": [50, 122, 127, 145, 148, 163, 189, 211, 212, 230, 253, 279, 290, 310, 321, 389, 445, 475, 498, 572, 602], "permittivity_that_each_adds": [3.98, 0.0, 0.51, 0.17, 1.02, 0.58, 0.39, 0.05, 0.91, 0.15, 0.0, 0.01, 0.31, 0.06, 0.0, 0.11, 0.28, 0.27, 0.03, 0.42, 0.04], "other_optical_frequencies_cm-1": [47, 73, 93, 102, 158, 166, 210, 211, 244, 245, 266, 281, 320, 443, 445, 464, 595, 608], "highest_polar_longitudinal_frequency_cm-1": 707}, "ground_state": {"method": "r²SCAN+U", "program": "dft", "energy_above_hull_meV_per_atom": 33, "magnetic_order": "antiferromagnetic"}, "notes_on_the_results": {"notes": ["Of the 9.32 that the ions add to the mean permittivity, 3.98 comes from the vibration at 50 cm⁻¹ (kinetic energy 55% F, 27% Zn and 17% Co), 1.02 from that at 148 cm⁻¹ (72% F and 18% Zn) and 0.91 from that at 212 cm⁻¹ (54% F, 35% Zn and 12% Co). The polar vibrations' mean frequency, weighted by what each adds and taken over inverse squares, is 74 cm⁻¹.", "The lowest optical vibration's kinetic energy is 94% F, and the highest one's 97% F.", "The structure's symmetry forbids piezoelectricity.", "For comparison, the crystal was relaxed again and calculated wholly in PBEsol, with a U of 3.32 eV on Co. Its volume there is 0.5% larger. Its gap on the k-mesh is then 1.64 eV. That gives a mean electronic permittivity of 3.26 and a static one of 13.1, with the lowest vibration at 47 cm⁻¹. That relaxation, and any run in PBEsol with phonons or Berry phases, count in this record's times, but not in its values."]}, "run_times": {"this_property": ["r²SCAN+U finite-difference Γ-point phonons with their ground state (28 atoms, 48 k-points, spin-polarised): 12 min on 16 vCPUs (AMD EPYC).", "r²SCAN+U single point with Berry-phase polarisation, 22 runs (28 atoms, 80 k-points, spin-polarised): 17 to 77 s each on 16 vCPUs (AMD EPYC), summing to 20 min.", "HSE06 single point (28 atoms, 16 k-points, spin-polarised): 6.1 min on 16 vCPUs (Intel Xeon).", "HSE06 DFPT permittivity and Born charges with their ground state (28 atoms, 16 k-points, further k-points of its own for the field's response, spin-polarised): 5.8 min on 32 vCPUs (AMD EPYC).", "PBEsol+U single point, 2 runs (28 atoms, 30 k-points, spin-polarised): 14 to 15 s each on 4 vCPUs (AMD EPYC).", "PBEsol+U single point (28 atoms, 120 k-points, spin-polarised): 18 s on 16 vCPUs (AMD EPYC).", "PBEsol+U search for the lowest filling of the orbitals (28 atoms, 8 k-points, spin-polarised, light settings): 54 s on 4 vCPUs (AMD EPYC).", "PBEsol+U relaxation (28 atoms, 30 k-points, spin-polarised, 6 steps): 15 s on 16 vCPUs (AMD EPYC).", "PBEsol+U single point with band energies, 3 runs (28 atoms, 120 k-points, spin-polarised): from 18 s (bands at 15 k-points) to 35 s (bands at 86 k-points) on 16 vCPUs (AMD EPYC), summing to 74 s.", "PBEsol+U DFPT Γ-point phonons, permittivity and Born charges with their ground state (28 atoms, 48 k-points, further k-points of its own for the field's response, spin-polarised): 6.3 min on 16 vCPUs (AMD EPYC).", "Together these used 15 vCPU-hours."]}}